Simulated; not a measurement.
{"formula": "Cd2BeO3", "space_group": "Cmc2_1", "property": "point defect", "of": {"defect": "In on Cd's site"}, "method": {"name": "r²SCAN supercell at one k-point, searched from several starting structures in PBEsol, corrected for its size, and set against HSE06's band edges", "program": "VASP 6.6.1, with our DFT code for the band edges and the permittivity, and pydefect 0.10.1 for the correction"}, "notes": ["Charges from +1 to −1 were calculated, in a supercell of 72 atoms whose images lie 9.9 Å apart. There, at one mean-value k-point, away from Γ, VASP relaxed ten defect structures with PBEsol, and then, with r²SCAN, the best at each charge that the defect held. A relaxation stops, often at its first step in the second functional, once it is predicted to gain under 4 meV more in the first or 8 meV in the second, and that gain is counted. One that runs out of steps may have up to 50 meV left. The size correction (after Kumagai and Oba) uses a static permittivity of 9.6 to 14.1 by axis.", "Only the nearest neighbours are listed, so longer bonds may be left out.", "The remaining notes are on the crystal's structure and ground state.", "The gap of an oxide of Zn, Cd, In or tetravalent Sn in r²SCAN is often half the real one."], "caution": "Some of these results are doubtful; see the notes after them.", "values": {"host_band_gap_eV": 2.15, "stable_charges": [1, 0], "further_charges_may_be_stable": true, "transition_levels": [{"charges": "+1/0", "above_valence_band_eV": 2.12, "below_conduction_band_eV": 0.03, "kind": "shallow donor"}], "formation_energy_with_fermi_level_at_valence_band_top_eV": {"+1": -2.19, "0": -0.07}, "formation_energy_with_fermi_level_in_mid_gap_eV": -1.12, "growth_for_these_energies": {"favours_the_defect": "most", "chemical_potentials_from_elements_at_0_K_eV": {"In": -0.92, "Cd": 0.0}, "in_equilibrium_with": ["the phases into which the crystal would decompose, in its place", "elemental Cd", "solid CdO from the Materials Project", "solid CdIn₂O₄ from the Materials Project"]}}, "structure": {"cell": {"a": 10.066, "b": 5.78, "c": 4.972}, "sites": [["Cd", "8b", 0.1554, 0.186, 0], ["Be", "4a", 0, 0.3484, 0.4795], ["O", "4a", 0, 0.4127, 0.1562], ["O", "8b", 0.1367, 0.1936, 0.5453]], "relaxed_in": "r²SCAN", "starting_structure": "a calculated one from the Alexandria database"}, "ground_state": {"method": "r²SCAN", "program": "our DFT code", "energy_above_hull_meV_per_atom": 82, "magnetic_order": "none"}, "notes_on_the_results": {"notes": ["Aligned by the mean electrostatic potential, HSE06's valence-band top lies 0.73 eV below r²SCAN's, and its conduction-band bottom 0.23 eV above r²SCAN's, whose gap is 1.19 eV with the supercell's settings. Unless it is said below, a deep level stays put while those edges move, so its depth changes by that edge's shift.", "The level (+1/0) is shallow: no deeper state of its electron was found by a search that began in PBEsol, and a hydrogen-like model with a calculated band mass of 0.26 free-electron masses binds it by roughly 0.03 eV.", "At a charge of +1, it has 5 O at 2.10 to 2.39 Å, where Cd had 4 O at 2.18 to 2.27 Å.", "These energies put the crystal 82 meV per atom above its competing phases of other formulas, so it is taken as level with them, which narrows the chemical potentials' range or fixes them.", "At a charge of −1 the extra electrons spread widely from each of the search's usual starting structures that settled in PBEsol, whose conduction band lies too low. So four distorted starting structures were relaxed again at a k-point where that band lies 1.07 eV higher. None gave a settled structure with those electrons localised in the gap. A DX centre isn't ruled out.", "O₂ is taken as no richer than at 1000 K and 1 bar, and all else is at 0 K. No growth is in equilibrium with so unstable a crystal. Its own atoms' chemical potentials are on average 0.08 eV higher than those that are used, and one element's may be many times that, which would shift the formation energies, but not the levels. When neutral it costs about nothing, so it mixes freely with the host."], "on_the_method": {"known_error": "Twenty donors' levels were 0.15 eV from measured ones on average, but the seven deeper than 0.1 eV were 0.4 off and the worst 1.4; formation energies were 0.5 eV off for Schottky and Frenkel pairs, nearly all in halides, and a like calculation of neutral oxygen vacancies was 0.8 eV off."}}, "run_times": {"this_property": ["Our DFT code, r²SCAN single point (12 atoms, 72 k-points): 12 s on 4 vCPUs (Intel Xeon Platinum 8259CL).", "Our DFT code, HSE06 single point with band energies (12 atoms, 150 k-points, bands at 3 k-points): 47 s on 16 vCPUs (AMD EPYC).", "Our DFT code, r²SCAN single point with band energies (12 atoms, 150 k-points, bands at 4 k-points): 7 s on 4 vCPUs (AMD EPYC 9R45).", "Our DFT code, r²SCAN DFPT Γ-point phonons, permittivity and Born charges with their ground state (12 atoms, 160 k-points, further k-points of its own for the field's response): 1.7 min on 16 vCPUs (AMD EPYC).", "pydefect, finite-size charge corrections, 9 runs: 2 to 4 s each on 4 vCPUs (Intel Xeon), summing to 25 s.", "Its runs, timed or not, include those on the perfect crystal, and any on an element, but not those behind its hull of competing phases."]}}